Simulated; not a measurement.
{"series": "A molecule breaks one of a surface atom's bonds (the proton's relay: none; the surface: Ge(111), with one H on each top Ge atom; the site: 1; the bond: to *Ge (a back bond); the atom's end groups: (OH)₂; the atom's bonds to the solid: 2; the earlier steps: 1 × H₂O)", "what_changes": "the etchant", "about": "These values are gathered from the members' own records, and the series may have further members that aren't given here. A pair of members is compared in the methods that have both. The methods disagree on it if two put it in opposite orders, each by more than any stated margin, and it's otherwise too close to tell if one is within that margin. Signs are counted likewise. A percentage is null where the mean size is within the margin. Agreement between methods doesn't show that they're right.", "quantities": [{"quantity": "the barrier from the lowest earlier minimum on the surface to the saddle, in eV", "methods_and_checks": ["Plane-wave PAW DFT on slabs in VASP 6.6.1, with no zero-point terms. A learned potential proposed the structures, r²SCAN+rVV10 converged them, and any other method is a single point on those. Where 17 saddles from the same search were set against experiments, mostly for small molecules on silicon and metals, r²SCAN+rVV10's energy from the gas was off by 0.38 eV on average (70% of their mean size), and too low in 16. Against seven measured activation energies of eliminations from silanes, halodisilanes and germanes in the gas, r²SCAN+rVV10 with zero-point terms was off by 0.18 eV on average (8%), and missed our mark on the changes between like reactions (0.28 eV off, or about 100% of their mean size). On those molecules ωB97M-V (7%) and CCSD(T) (5%) met our marks. The highest step of one atom's removal didn't predict the measured activation energies of eight whole etches of Si and SiO₂, and missed our mark. Three of those, all by halogens or their atoms, had a stage for which no path to a stable product was found, and the other five were off by 0.8 eV on average (about 80%). These checks, and any counts of repeated searches, are from calculations in our DFT code, another code. The quickest 26 of 28 steps that were searched afresh in both codes had the same sort of outcome, though in one a search found only a part of the path. Their r²SCAN+rVV10 barriers and other energies differed by a mean 0.018 eV (under 2%), and by at most 0.05 eV but for two reaction energies (0.13 and 0.28 eV), whose searches probably found different products. The other 2 weren't compared. RPBE has no dispersion term, so can put a state that dispersion binds, as it does a large adsorbed molecule, far too high. The methods' agreement is therefore also counted without it. A value “on a cluster” is a hybrid's on the slab, corrected to the named method on a cluster that is cut from it, and so isn't independent of that hybrid's."], "members": [{"member": "HF", "note": "Its own record lists a doubt.", "r²SCAN+rVV10": 1.75, "HSE06-D3(BJ)": 1.96, "rev-vdW-DF2": 1.71, "RPBE": 1.87, "ωB97M-V on a cluster": 1.99}, {"member": "H₂O", "r²SCAN+rVV10": 1.56, "HSE06-D3(BJ)": 1.71, "rev-vdW-DF2": 1.54, "RPBE": 1.72, "ωB97M-V on a cluster": 1.72}], "agreement": {"margin": 0.03, "all methods but RPBE and ωB97M-V on a cluster": {"on_each_member's_sign": {"agree": 2, "disagree": 0}, "on_each_pair's_order": {"agree": 1, "disagree": 0}}, "all methods": {"on_each_member's_sign": {"agree": 2, "disagree": 0}, "on_each_pair's_order": {"agree": 1, "disagree": 0}}, "HSE06-D3(BJ) against r²SCAN+rVV10": {"on_each_member's_sign": {"agree": 2, "disagree": 0}, "on_each_pair's_order": {"agree": 1, "disagree": 0}, "mean_difference": 0.18, "mean_absolute_difference_as_percent_of_the_mean_size": 10.9, "mean_absolute_difference_in_changes_between_members_as_percent_of_their_mean_size": 31.6}, "rev-vdW-DF2 against r²SCAN+rVV10": {"on_each_member's_sign": {"agree": 2, "disagree": 0}, "on_each_pair's_order": {"agree": 1, "disagree": 0}, "mean_difference": -0.03, "mean_absolute_difference_as_percent_of_the_mean_size": 1.8, "mean_absolute_difference_in_changes_between_members_as_percent_of_their_mean_size": 10.5}, "RPBE against r²SCAN+rVV10": {"on_each_member's_sign": {"agree": 2, "disagree": 0}, "on_each_pair's_order": {"agree": 1, "disagree": 0}, "mean_difference": 0.14, "mean_absolute_difference_as_percent_of_the_mean_size": 8.5, "mean_absolute_difference_in_changes_between_members_as_percent_of_their_mean_size": 21.1}, "ωB97M-V on a cluster against r²SCAN+rVV10": {"on_each_member's_sign": {"agree": 2, "disagree": 0}, "on_each_pair's_order": {"agree": 1, "disagree": 0}, "mean_difference": 0.2, "mean_absolute_difference_as_percent_of_the_mean_size": 12.1, "mean_absolute_difference_in_changes_between_members_as_percent_of_their_mean_size": 42.1}}}, {"quantity": "the largest rise on the whole way from the reactants to the products, any desorption included, in eV", "methods_and_checks": ["Plane-wave PAW DFT on slabs in VASP 6.6.1, with no zero-point terms. A learned potential proposed the structures, r²SCAN+rVV10 converged them, and any other method is a single point on those. Where 17 saddles from the same search were set against experiments, mostly for small molecules on silicon and metals, r²SCAN+rVV10's energy from the gas was off by 0.38 eV on average (70% of their mean size), and too low in 16. Against seven measured activation energies of eliminations from silanes, halodisilanes and germanes in the gas, r²SCAN+rVV10 with zero-point terms was off by 0.18 eV on average (8%), and missed our mark on the changes between like reactions (0.28 eV off, or about 100% of their mean size). On those molecules ωB97M-V (7%) and CCSD(T) (5%) met our marks. The highest step of one atom's removal didn't predict the measured activation energies of eight whole etches of Si and SiO₂, and missed our mark. Three of those, all by halogens or their atoms, had a stage for which no path to a stable product was found, and the other five were off by 0.8 eV on average (about 80%). These checks, and any counts of repeated searches, are from calculations in our DFT code, another code. The quickest 26 of 28 steps that were searched afresh in both codes had the same sort of outcome, though in one a search found only a part of the path. Their r²SCAN+rVV10 barriers and other energies differed by a mean 0.018 eV (under 2%), and by at most 0.05 eV but for two reaction energies (0.13 and 0.28 eV), whose searches probably found different products. The other 2 weren't compared. RPBE has no dispersion term, so can put a state that dispersion binds, as it does a large adsorbed molecule, far too high. The methods' agreement is therefore also counted without it. A value “on a cluster” is a hybrid's on the slab, corrected to the named method on a cluster that is cut from it, and so isn't independent of that hybrid's."], "members": [{"member": "HF", "note": "Its own record lists a doubt.", "r²SCAN+rVV10": 1.75, "HSE06-D3(BJ)": 1.96, "rev-vdW-DF2": 1.71, "RPBE": 1.87, "ωB97M-V on a cluster": 1.99}, {"member": "H₂O", "r²SCAN+rVV10": 1.56, "HSE06-D3(BJ)": 1.71, "rev-vdW-DF2": 1.54, "RPBE": 1.72, "ωB97M-V on a cluster": 1.72}], "agreement": {"margin": 0.03, "all methods but RPBE and ωB97M-V on a cluster": {"on_each_member's_sign": {"agree": 2, "disagree": 0}, "on_each_pair's_order": {"agree": 1, "disagree": 0}}, "all methods": {"on_each_member's_sign": {"agree": 2, "disagree": 0}, "on_each_pair's_order": {"agree": 1, "disagree": 0}}, "HSE06-D3(BJ) against r²SCAN+rVV10": {"on_each_member's_sign": {"agree": 2, "disagree": 0}, "on_each_pair's_order": {"agree": 1, "disagree": 0}, "mean_difference": 0.18, "mean_absolute_difference_as_percent_of_the_mean_size": 10.9, "mean_absolute_difference_in_changes_between_members_as_percent_of_their_mean_size": 31.6}, "rev-vdW-DF2 against r²SCAN+rVV10": {"on_each_member's_sign": {"agree": 2, "disagree": 0}, "on_each_pair's_order": {"agree": 1, "disagree": 0}, "mean_difference": -0.03, "mean_absolute_difference_as_percent_of_the_mean_size": 1.8, "mean_absolute_difference_in_changes_between_members_as_percent_of_their_mean_size": 10.5}, "RPBE against r²SCAN+rVV10": {"on_each_member's_sign": {"agree": 2, "disagree": 0}, "on_each_pair's_order": {"agree": 1, "disagree": 0}, "mean_difference": 0.14, "mean_absolute_difference_as_percent_of_the_mean_size": 8.5, "mean_absolute_difference_in_changes_between_members_as_percent_of_their_mean_size": 21.1}, "ωB97M-V on a cluster against r²SCAN+rVV10": {"on_each_member's_sign": {"agree": 2, "disagree": 0}, "on_each_pair's_order": {"agree": 1, "disagree": 0}, "mean_difference": 0.2, "mean_absolute_difference_as_percent_of_the_mean_size": 12.1, "mean_absolute_difference_in_changes_between_members_as_percent_of_their_mean_size": 42.1}}}, {"quantity": "the saddle's energy from the gas, in eV", "methods_and_checks": ["Plane-wave PAW DFT on slabs in VASP 6.6.1, with no zero-point terms. A learned potential proposed the structures, r²SCAN+rVV10 converged them, and any other method is a single point on those. Where 17 saddles from the same search were set against experiments, mostly for small molecules on silicon and metals, r²SCAN+rVV10's energy from the gas was off by 0.38 eV on average (70% of their mean size), and too low in 16. Against seven measured activation energies of eliminations from silanes, halodisilanes and germanes in the gas, r²SCAN+rVV10 with zero-point terms was off by 0.18 eV on average (8%), and missed our mark on the changes between like reactions (0.28 eV off, or about 100% of their mean size). On those molecules ωB97M-V (7%) and CCSD(T) (5%) met our marks. The highest step of one atom's removal didn't predict the measured activation energies of eight whole etches of Si and SiO₂, and missed our mark. Three of those, all by halogens or their atoms, had a stage for which no path to a stable product was found, and the other five were off by 0.8 eV on average (about 80%). These checks, and any counts of repeated searches, are from calculations in our DFT code, another code. The quickest 26 of 28 steps that were searched afresh in both codes had the same sort of outcome, though in one a search found only a part of the path. Their r²SCAN+rVV10 barriers and other energies differed by a mean 0.018 eV (under 2%), and by at most 0.05 eV but for two reaction energies (0.13 and 0.28 eV), whose searches probably found different products. The other 2 weren't compared. RPBE has no dispersion term, so can put a state that dispersion binds, as it does a large adsorbed molecule, far too high. The methods' agreement is therefore also counted without it. A value “on a cluster” is a hybrid's on the slab, corrected to the named method on a cluster that is cut from it, and so isn't independent of that hybrid's."], "members": [{"member": "HF", "note": "Its own record lists a doubt.", "r²SCAN+rVV10": 1.13, "HSE06-D3(BJ)": 1.38, "rev-vdW-DF2": 1.12, "RPBE": 1.49, "ωB97M-V on a cluster": 1.43}, {"member": "H₂O", "r²SCAN+rVV10": 1.07, "HSE06-D3(BJ)": 1.24, "rev-vdW-DF2": 1.07, "RPBE": 1.48, "ωB97M-V on a cluster": 1.27}], "agreement": {"margin": 0.03, "all methods but RPBE and ωB97M-V on a cluster": {"on_each_member's_sign": {"agree": 2, "disagree": 0}, "on_each_pair's_order": {"agree": 1, "disagree": 0}}, "all methods": {"on_each_member's_sign": {"agree": 2, "disagree": 0}, "on_each_pair's_order": {"agree": 0, "disagree": 0, "too_close_to_tell": 1}}, "HSE06-D3(BJ) against r²SCAN+rVV10": {"on_each_member's_sign": {"agree": 2, "disagree": 0}, "on_each_pair's_order": {"agree": 1, "disagree": 0}, "mean_difference": 0.21, "mean_absolute_difference_as_percent_of_the_mean_size": 19.1, "mean_absolute_difference_in_changes_between_members_as_percent_of_their_mean_size": 133.3}, "rev-vdW-DF2 against r²SCAN+rVV10": {"on_each_member's_sign": {"agree": 2, "disagree": 0}, "on_each_pair's_order": {"agree": 1, "disagree": 0}, "mean_difference": -0.005, "mean_absolute_difference_as_percent_of_the_mean_size": 0.5, "mean_absolute_difference_in_changes_between_members_as_percent_of_their_mean_size": 16.7}, "RPBE against r²SCAN+rVV10": {"on_each_member's_sign": {"agree": 2, "disagree": 0}, "on_each_pair's_order": {"agree": 0, "disagree": 0, "too_close_to_tell": 1}, "mean_difference": 0.385, "mean_absolute_difference_as_percent_of_the_mean_size": 35.0, "mean_absolute_difference_in_changes_between_members_as_percent_of_their_mean_size": 83.3}, "ωB97M-V on a cluster against r²SCAN+rVV10": {"on_each_member's_sign": {"agree": 2, "disagree": 0}, "on_each_pair's_order": {"agree": 1, "disagree": 0}, "mean_difference": 0.25, "mean_absolute_difference_as_percent_of_the_mean_size": 22.7, "mean_absolute_difference_in_changes_between_members_as_percent_of_their_mean_size": 166.7}}}, {"quantity": "the adsorption energy, in eV", "methods_and_checks": ["Plane-wave PAW DFT on slabs in VASP 6.6.1, with no zero-point terms. A learned potential proposed the structures, r²SCAN+rVV10 converged them, and any other method is a single point on those. Where 17 saddles from the same search were set against experiments, mostly for small molecules on silicon and metals, r²SCAN+rVV10's energy from the gas was off by 0.38 eV on average (70% of their mean size), and too low in 16. Against seven measured activation energies of eliminations from silanes, halodisilanes and germanes in the gas, r²SCAN+rVV10 with zero-point terms was off by 0.18 eV on average (8%), and missed our mark on the changes between like reactions (0.28 eV off, or about 100% of their mean size). On those molecules ωB97M-V (7%) and CCSD(T) (5%) met our marks. The highest step of one atom's removal didn't predict the measured activation energies of eight whole etches of Si and SiO₂, and missed our mark. Three of those, all by halogens or their atoms, had a stage for which no path to a stable product was found, and the other five were off by 0.8 eV on average (about 80%). These checks, and any counts of repeated searches, are from calculations in our DFT code, another code. The quickest 26 of 28 steps that were searched afresh in both codes had the same sort of outcome, though in one a search found only a part of the path. Their r²SCAN+rVV10 barriers and other energies differed by a mean 0.018 eV (under 2%), and by at most 0.05 eV but for two reaction energies (0.13 and 0.28 eV), whose searches probably found different products. The other 2 weren't compared. RPBE has no dispersion term, so can put a state that dispersion binds, as it does a large adsorbed molecule, far too high. The methods' agreement is therefore also counted without it. A value “on a cluster” is a hybrid's on the slab, corrected to the named method on a cluster that is cut from it, and so isn't independent of that hybrid's."], "members": [{"member": "HF", "note": "Its own record lists a doubt.", "r²SCAN+rVV10": -0.62, "HSE06-D3(BJ)": -0.58, "rev-vdW-DF2": -0.59, "RPBE": -0.37, "ωB97M-V on a cluster": -0.56}, {"member": "H₂O", "r²SCAN+rVV10": -0.49, "HSE06-D3(BJ)": -0.46, "rev-vdW-DF2": -0.47, "RPBE": -0.24, "ωB97M-V on a cluster": -0.44}], "agreement": {"margin": 0.03, "all methods but RPBE and ωB97M-V on a cluster": {"on_each_member's_sign": {"agree": 2, "disagree": 0}, "on_each_pair's_order": {"agree": 1, "disagree": 0}}, "all methods": {"on_each_member's_sign": {"agree": 2, "disagree": 0}, "on_each_pair's_order": {"agree": 1, "disagree": 0}}, "HSE06-D3(BJ) against r²SCAN+rVV10": {"on_each_member's_sign": {"agree": 2, "disagree": 0}, "on_each_pair's_order": {"agree": 1, "disagree": 0}, "mean_difference": 0.035, "mean_absolute_difference_as_percent_of_the_mean_size": 6.3, "mean_absolute_difference_in_changes_between_members_as_percent_of_their_mean_size": 7.7}, "rev-vdW-DF2 against r²SCAN+rVV10": {"on_each_member's_sign": {"agree": 2, "disagree": 0}, "on_each_pair's_order": {"agree": 1, "disagree": 0}, "mean_difference": 0.025, "mean_absolute_difference_as_percent_of_the_mean_size": 4.5, "mean_absolute_difference_in_changes_between_members_as_percent_of_their_mean_size": 7.7}, "RPBE against r²SCAN+rVV10": {"on_each_member's_sign": {"agree": 2, "disagree": 0}, "on_each_pair's_order": {"agree": 1, "disagree": 0}, "mean_difference": 0.25, "mean_absolute_difference_as_percent_of_the_mean_size": 45.0, "mean_absolute_difference_in_changes_between_members_as_percent_of_their_mean_size": 0.0}, "ωB97M-V on a cluster against r²SCAN+rVV10": {"on_each_member's_sign": {"agree": 2, "disagree": 0}, "on_each_pair's_order": {"agree": 1, "disagree": 0}, "mean_difference": 0.055, "mean_absolute_difference_as_percent_of_the_mean_size": 9.9, "mean_absolute_difference_in_changes_between_members_as_percent_of_their_mean_size": 7.7}}}, {"quantity": "the reaction energy, in eV", "methods_and_checks": ["Plane-wave PAW DFT on slabs in VASP 6.6.1, with no zero-point terms. A learned potential proposed the structures, r²SCAN+rVV10 converged them, and any other method is a single point on those. Where 17 saddles from the same search were set against experiments, mostly for small molecules on silicon and metals, r²SCAN+rVV10's energy from the gas was off by 0.38 eV on average (70% of their mean size), and too low in 16. Against seven measured activation energies of eliminations from silanes, halodisilanes and germanes in the gas, r²SCAN+rVV10 with zero-point terms was off by 0.18 eV on average (8%), and missed our mark on the changes between like reactions (0.28 eV off, or about 100% of their mean size). On those molecules ωB97M-V (7%) and CCSD(T) (5%) met our marks. The highest step of one atom's removal didn't predict the measured activation energies of eight whole etches of Si and SiO₂, and missed our mark. Three of those, all by halogens or their atoms, had a stage for which no path to a stable product was found, and the other five were off by 0.8 eV on average (about 80%). These checks, and any counts of repeated searches, are from calculations in our DFT code, another code. The quickest 26 of 28 steps that were searched afresh in both codes had the same sort of outcome, though in one a search found only a part of the path. Their r²SCAN+rVV10 barriers and other energies differed by a mean 0.018 eV (under 2%), and by at most 0.05 eV but for two reaction energies (0.13 and 0.28 eV), whose searches probably found different products. The other 2 weren't compared. RPBE has no dispersion term, so can put a state that dispersion binds, as it does a large adsorbed molecule, far too high. The methods' agreement is therefore also counted without it. A value “on a cluster” is a hybrid's on the slab, corrected to the named method on a cluster that is cut from it, and so isn't independent of that hybrid's."], "members": [{"member": "HF", "note": "Its own record lists a doubt. It's to the lowest product found, which is at another bond or site than the path. The path's own is -0.13 eV in r²SCAN+rVV10.", "r²SCAN+rVV10": -0.18, "HSE06-D3(BJ)": -0.02, "rev-vdW-DF2": -0.06, "RPBE": 0.17}, {"member": "H₂O", "r²SCAN+rVV10": 0.2, "HSE06-D3(BJ)": 0.31, "rev-vdW-DF2": 0.29, "RPBE": 0.64, "ωB97M-V on a cluster": 0.14}], "agreement": {"margin": 0.03, "all methods but RPBE and ωB97M-V on a cluster": {"on_each_member's_sign": {"agree": 1, "disagree": 0, "too_close_to_tell": 1}, "on_each_pair's_order": {"agree": 1, "disagree": 0}}, "all methods": {"on_each_member's_sign": {"agree": 1, "disagree": 1}, "on_each_pair's_order": {"agree": 1, "disagree": 0}}, "HSE06-D3(BJ) against r²SCAN+rVV10": {"on_each_member's_sign": {"agree": 1, "disagree": 0, "too_close_to_tell": 1}, "on_each_pair's_order": {"agree": 1, "disagree": 0}, "mean_difference": 0.135, "mean_absolute_difference_as_percent_of_the_mean_size": 71.1, "mean_absolute_difference_in_changes_between_members_as_percent_of_their_mean_size": 13.2}, "rev-vdW-DF2 against r²SCAN+rVV10": {"on_each_member's_sign": {"agree": 2, "disagree": 0}, "on_each_pair's_order": {"agree": 1, "disagree": 0}, "mean_difference": 0.105, "mean_absolute_difference_as_percent_of_the_mean_size": 55.3, "mean_absolute_difference_in_changes_between_members_as_percent_of_their_mean_size": 7.9}, "RPBE against r²SCAN+rVV10": {"on_each_member's_sign": {"agree": 1, "disagree": 1}, "on_each_pair's_order": {"agree": 1, "disagree": 0}, "mean_difference": 0.395, "mean_absolute_difference_as_percent_of_the_mean_size": 207.9, "mean_absolute_difference_in_changes_between_members_as_percent_of_their_mean_size": 23.7}}}]}